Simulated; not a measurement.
{"formula": "Ba2IrS", "space_group": "P2_1/m", "property": "relaxed structure and formation energy", "method": {"name": "r²SCAN+rVV10", "program": "dft"}, "notes": ["A learned potential took the relaxation's first steps, and DFT finished it. No distortion of lower symmetry was looked for, except any that an order of spins or orbitals brings, so the crystal may be unstable against one.", "The values with spin–orbit coupling rest on a further run, with no atom moved. All the others leave it out.", "The hull is built from a list of measured and predicted phases of these elements, in the same method. Most of those were relaxed by a learned potential and then loosely by DFT, which in a few left the potential's cell as it was.", "In our tests the cohesive energies of 22 transition metals missed by 0.4 eV per atom on average, and a compound carries its elements' errors in proportion.", "The states at the Fermi level are averaged over about 0.1 eV.", "A label such as Ba1 counts that element's sites, in the structure's order.", "The formation energy is relative to bcc Ba, fcc Ir and orthorhombic S₈.", "Our list of phases has no other structure of this formula, so none was compared."], "structure": {"cell": {"a": 6.138, "b": 4.611, "c": 9.06, "beta": 104.89}, "sites": [["Ba", "2e", 0.1463, 0.25, 0.1692], ["Ba", "2e", 0.3069, 0.25, 0.6595], ["Ir", "2e", 0.5603, 0.25, 0.0209], ["S", "2e", 0.7819, 0.25, 0.5901]], "relaxed_in": "r²SCAN+rVV10", "before_relaxation": {"source": "a calculated one from the Open Quantum Materials Database", "space_group": "P2_1/m", "cell": {"a": 6.229, "b": 4.654, "c": 9.171, "beta": 104.52}, "sites": [["Ba", "2e", 0.1446, 0.25, 0.1699], ["Ba", "2e", 0.3082, 0.25, 0.6575], ["Ir", "2e", 0.5616, 0.25, 0.0208], ["S", "2e", 0.7845, 0.25, 0.5917]]}}, "values": {"formation_energy_eV_per_atom": -1.268, "energy_above_hull_meV_per_atom": 99, "cohesive_energy_eV_per_atom": 5.05, "band_gap_eV": 0.0, "states_at_fermi_level_per_eV_per_atom": 0.23, "unenhanced_sommerfeld_coefficient_mJ_per_K2_per_mol_of_atoms": 0.54, "density_g_per_cm3": 6.69, "volume_Å3_per_atom": 30.97, "magnetic_order": "none", "formation_energy_with_spin_orbit_eV_per_atom": -1.261, "band_gap_with_spin_orbit_eV": 0.0, "states_at_fermi_level_with_spin_orbit_per_eV_per_atom": 0.24, "dimensions_of_bonding": 3, "is_polar": false, "nearest_neighbours_Å": {"Ir–Ir": 2.42, "Ba–S": 3.12}, "neighbours": {"Ba1": "2 S at 3.13 Å (95° apart)", "Ba2": "4 S (1 at 3.12, 1 at 3.14 and 2 at 3.18 Å) [BaS₄, all to one side, with angles of 82, 83, 93 and 158°]", "Ir": "2 Ir at 2.42 Å (144° apart)", "S": "6 Ba at 3.12 to 3.18 Å [SBa₆ octahedron, angles 80 to 98°]"}, "shortest_distances_of_other_pairs_Å": {"Ba–Ir": 3.16, "Ba–Ba": 3.89}, "lowest_mixture_of_other_formulas": [{"formula": "BaS", "space_group": "Fm-3m", "share_of_atoms": 0.5, "formation_energy_eV_per_atom": -2.448, "structure_is_from": "the Materials Project"}, {"formula": "Ba8Ir7", "space_group": "P-6m2", "share_of_atoms": 0.417, "formation_energy_eV_per_atom": -0.282, "structure_is_from": "our own calculations"}, {"formula": "BaIr2", "space_group": "P4_332", "share_of_atoms": 0.083, "formation_energy_eV_per_atom": -0.299, "structure_is_by_analogy": true}], "energy_above_that_mixture_meV_per_atom": 99}, "notes_on_the_results": {"notes": ["Through its 2 S, Ba1 shares an edge with 1 Ba, and corners with 8 Ba (Ba–S–Ba 80 to 178°). Through its 4 S, Ba2 shares edges with 5 Ba, and corners with 10 Ba (Ba–S–Ba 80 to 178°). That count leaves out Ir.", "The strongest bonds, judged by their lengths, form a three-dimensional network only if contacts that aren't among the listed neighbours are counted too, of which the shortest is Ba–Ir at 3.16 Å.", "No lower state came from starting with parallel or opposed spins. The first, coarse run had moments, which died in the relaxation.", "It has no gap, as the valence and conduction bands overlap, by at least 0.33 eV.", "With spin–orbit coupling it has no gap, as the valence and conduction bands overlap by at least 0.33 eV. Without it there is none, as they overlap by at least 0.33 eV. The two overlaps come from different k-points, so a change in them needn't all be the coupling's."], "on_the_method": {"known_error": "On compounds with a large volume per atom in our tests, it missed measured formation enthalpies by 0.06 eV per atom and volumes by 1.7% on average. Its competing phases and elements may have used any of our builds. Put on one zero, their energies agreed within 0.13 meV per atom in nine of ten, but about one magnetic run in fifty ended in another state."}}, "run_times": {"relaxation_and_ground_state": ["The learned potential PET-MAD, first guess at the structure, which DFT may not use (8 atoms): 13 s on 4 vCPUs (Intel Xeon).", "r²SCAN+rVV10 single point, 6 runs (8 atoms): from 8 s (120 k-points, light settings) to 12 s (36 k-points, spin-polarised) on 4 vCPUs (AMD EPYC), summing to 55 s.", "r²SCAN+rVV10 single point, 8 runs: from 7 s (8 atoms, 120 k-points, spin-polarised, light settings) to 15 s (16 atoms, 75 k-points, spin-polarised, light settings) on 16 vCPUs (AMD EPYC), summing to 78 s.", "r²SCAN+rVV10 relaxation, 2 runs (8 atoms, 168 k-points, spin-polarised, 6 steps): 20 s each on 16 vCPUs (AMD EPYC).", "r²SCAN+rVV10 single point with band energies, 3 runs (8 atoms, 200 k-points): from 7 s (bands at 32 k-points) to 12 s (bands at 272 k-points) on 16 vCPUs (AMD EPYC), summing to 26 s.", "r²SCAN+rVV10 single point with density of states (8 atoms, 80 k-points, 640-point k-mesh for the density of states): 10 s on 16 vCPUs (AMD EPYC).", "r²SCAN+rVV10+SOC single point with density of states (8 atoms, 80 k-points, 640-point k-mesh for the density of states): 21 s on 16 vCPUs (AMD EPYC).", "r²SCAN+rVV10+SOC single point with band energies (8 atoms, 80 k-points, bands at 14 k-points): 10 s on 16 vCPUs (AMD EPYC).", "Together these used 54 vCPU-minutes."]}}